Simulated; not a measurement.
{"material": "amorphous Al₅₃Ta₄₇ oxide", "family": "amorphous high-κ oxides", "design": {"base": "Al", "second": "Ta", "second_percent": 47, "third": null, "third_percent": 0, "fourth": null, "fourth_percent": 0, "nitrogen": 0}, "nominal_atomic_percent": {"Al": 17.85, "O": 66.33, "Ta": 15.82}, "method": "The learned potential PET-MAD-S 1.6 cooled 6 melts of about 101 atoms (starting temperature 4000 to 4500 K) at 88 to 99 K/ps, with its pressure corrected to DFT's, to 45% of their starting temperature, and then to 300 K in a few ps. r²SCAN+rVV10 then relaxed each glass's atoms and volume at 0 K. Springs kept the hot anions from pairing. So fast a quench leaves more disorder than a real glass has, and the composition may really crystallise or unmix. VASP then calculated the cells in r²SCAN+rVV10 at one k-point, without spin. A cell counts as relaxed if no force is over 0.15 eV/Å. A learned potential proposes how the ions follow a strain or a field, and directions in which it slides are pinned. That can leave one cell's modulus a fifth too high. The moduli are Voigt's averages, an upper bound. Neighbours are counted within 1.32 times the cation's usual distance to its three nearest anions, and their means are over the cations. The mean bond length averages each kind of bond's median. The formation energy is from the elements' crystals and molecules, whose runs had their own cutoff and k-meshes, with no correction. The electrons' responses are plain r²SCAN's. The spectrum is of independent electrons on a finer mesh, with the empty bands raised by HSE06's shift. Tauc's line is fitted where α is 30,000 to 200,000 per cm, and no gap is given where it ends well below the cells' lowest transitions. The index is at 633 nm, from ε∞ in a finite field, with that spectrum's dispersion.", "check_against_measurements": {"summary": "Against measurements on dense films and bulk glasses of oxides and oxynitrides, this method's mean error, and its root-mean-square error in a change, were: density 1% low and 5% (45 cases); Young's modulus 18% low and 21% (29 cases); index 1% high and 3% (34 cases); dielectric constant κ 3% low and 37% (76 cases); Tauc gap 13% low and 23% (31 cases, and 1 with no value). Over amorphous materials of all sorts, they were 1% high and 2% for 50 bond lengths, and 1% high and 13% for 53 coordination numbers. No formation energy or thermal conductivity was compared.", "properties": {"density": {"bar": "met", "least_change_taken_as_resolved": "12%"}, "Young's modulus": {"bar": "missed, with an error in a change of 21% (23% among films), against a bar of 11% and 64% for predicting no change", "least_change_taken_as_resolved": "26%"}, "refractive index": {"bar": "missed, with an error in a change of 4.1% among films, against a bar of 3.5% and 19% for predicting no change", "least_change_taken_as_resolved": "7%"}, "dielectric constant κ": {"bar": "missed, with an error in a change of 37% (45% among films), against a bar of 15% and 90% for predicting no change", "least_change_taken_as_resolved": "57%"}, "Tauc gap": {"bar": "missed, with an error in a change of 23%, against a bar of 9% and 39% for predicting no change", "least_change_taken_as_resolved": "26%"}, "mean bond length": {"bar": "missed, with an error in a change of 2.7% among films, against a bar of 2% and 22% for predicting no change", "least_change_taken_as_resolved": "4%"}, "mean coordination number": {"bar": "missed, with an error in a change of 13% (15% among films), against a bar of 10% and 69% for predicting no change", "least_change_taken_as_resolved": "17%"}}}, "density_g_per_cm3": {"mean": 5.84, "standard_error": 0.046, "cells": 6}, "youngs_modulus_gpa": {"mean": 111.022, "standard_error": 5.613, "cells": 5}, "refractive_index": {"mean": 1.892, "standard_error": 0.014, "cells": 4}, "static_dielectric_constant": {"mean": 12.031, "standard_error": 0.541, "cells": 4}, "tauc_gap_ev": {"mean": 4.977, "standard_error": 0.068, "cells": 4}, "mean_coordination": {"mean": 5.088, "standard_error": 0.061, "cells": 6}, "mean_bond_length_angstrom": {"mean": 1.89, "standard_error": 0.004, "cells": 6}, "formation_energy_ev_per_atom": {"mean": -3.099, "standard_error": 0.006, "cells": 6}, "reuss_lower_bound_on_youngs_modulus_gpa": 98.772, "neighbours": {"Al": {"O": {"number": 4.583, "median_distance_angstrom": 1.804}}, "O": {"Al": {"number": 1.231, "median_distance_angstrom": 1.804}, "Ta": {"number": 1.351, "median_distance_angstrom": 1.968}}, "Ta": {"O": {"number": 5.656, "median_distance_angstrom": 1.968}}}, "spectrum": {"note": "Near and below the gap it includes the defect states that so fast a quench leaves.", "photon_energy_ev": [4.0, 4.5, 5.0, 5.5, 6.0, 6.5, 7.0, 7.5, 8.0], "epsilon_2": [0.0, 0.0, 0.04, 0.408, 1.419, 2.583, 3.468, 3.669, 3.72]}, "notes_on_the_results": {"remarks": ["Cell 2 gave no elastic constants. They came out unstable, which this method's noise can cause.", "HSE06's highest filled and lowest empty levels at Γ, which may be a defect's, lie 5.01, 4.81, 4.93, 4.77 eV apart in the cells. It puts the six levels on each side of the gap 1.12 eV further apart, on average, than r²SCAN does.", "Tauc's line is fitted to the cells' mean r²SCAN spectrum of independent electrons, raised by that much, where α is 30,000 to 200,000 cm⁻¹. α first reaches 10,000 cm⁻¹ at 5.15 eV and 100,000 cm⁻¹ at 5.75 eV.", "The cells' own indices are 1.861, 1.916, 1.874, 1.918, and those cells' mean density is 5.824 g/cm³."]}, "run_times": ["melt and quench on the learned potential PET-MAD-S 1.6 (with VASP's single points, to correct its pressure), 6 runs (101 atoms): 3,006 to 5,783 s each on 4 vCPUs (AMD EPYC, Intel Xeon).", "r²SCAN+rVV10 relaxation in VASP, 6 runs (101 atoms): 255 to 994 s each on 16 vCPUs (AMD EPYC, Intel Xeon).", "r²SCAN response to a field in VASP, 4 runs (101 atoms): 1,113 to 2,173 s each on 16 vCPUs (AMD EPYC, Intel Xeon).", "r²SCAN+rVV10 force constants in VASP, 4 runs (101 atoms): 535 to 836 s each on 16 vCPUs (AMD EPYC, Intel Xeon).", "r²SCAN+rVV10 elastic constants in VASP, 5 runs (101 atoms): 642 to 928 s each on 16 vCPUs (AMD EPYC, Intel Xeon).", "HSE06 levels in VASP, 4 runs (101 atoms): 156 to 222 s each on 16 vCPUs (AMD EPYC, Intel Xeon).", "r²SCAN optical spectrum in VASP, 4 runs (101 atoms): 575 to 915 s each on 16 vCPUs (AMD EPYC, Intel Xeon).", "r²SCAN+rVV10 elastic constants in VASP, with no result: 787 s on 16 vCPUs (Intel Xeon)."]}